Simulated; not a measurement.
{"molecule": "CrO2(NMe2)2", "what": "How bis(dimethylamido)dioxochromium ionises, takes up an electron and breaks into ions, in the gas", "formula": "C4H12CrN2O2", "ligands": {"NMe2": "dimethylamido"}, "about": "Each species is calculated as one molecule in vacuum, in its lowest form found. Molecules are chosen to fill series, and some have never been made.", "series": ["The ions of MO2(NMe2)2, in the gas", "The ions of CrO2X2, in the gas", "Ions by the loss of O from MO2(NMe2)2, in the gas", "Ions by the loss of O from CrO2X2, in the gas", "Ions by the loss of NMe2 from MO2(NMe2)2, in the gas", "Ions by the loss of X from CrO2X2, in the gas"], "method": {"program": "PySCF 2.15.1, with density fitting. Our own code converges most of its orbitals, by direct minimisation, moves the atoms, and does some of its sums in a faster order.", "structures": "Relaxed in ωB97X-D3(BJ) and def2-TZVP (def2-SVP on C and H past 12 atoms), with core potentials beyond Kr, and with diffuse s and p functions for an anion. Differences of its forces gave the harmonic vibrations. Hirshfeld's charges and spins rest on spherical, spin-restricted Hartree–Fock atoms in their ground configurations, with fractional fillings.", "search": "A neutral's shapes, conformers and spins were searched with the learned potential OrbMol-v2, and then with DFT. Each ion was relaxed in its likely spins, first in def2-SVP, from the neutral's structure, from forms that the potential proposed and, with up to 8 atoms, from stretched and bent ones. NMe2⁺ also started with a hydrogen moved on to the radical's N, O or S. An ion is given in the lowest form that any start reached, even if its bonds changed. Other isomers weren't searched for, and may lie lower.", "energies": "Differences of single points on those structures, with all electrons and scalar relativity (X2C), in x2c-TZVPPall with diffuse s, p and d functions (on H, x2c-TZVPall with a diffuse s). Each electronic state is the lowest found in ωB97X-D3(BJ), and the other methods start from it. Open shells are unrestricted, and so is a singlet where that was found to lower it. The main method is ωB97M-V, whose VV10 term is added after convergence, and B2GP-PLYP is a double hybrid. Each species has the spin that is lowest in ωB97M-V, unless all three other functionals put another lower. PBE0, and r²SCAN more so, tend to spread a hole or an extra electron too widely, which makes such ions too stable. An anion counts only if it holds its electron, in ωB97M-V and at its own structure, since the energy of one that doesn't depends on the basis.", "shared_terms": "Every method's value includes the same spin–orbit shift, from two-component X2C with Boettger's screening, in a split-valence basis, with 30% exact and 70% non-collinear Slater exchange, whose spin part is scaled where a transition metal's spin would otherwise change. In tests that scaling itself lowered a state by up to 0.14 eV (2% of an ionisation energy), and which states had it isn't recorded. The shift can also miss much of a degenerate level's lowering, which matters most in small radicals of heavy metals. Adiabatic values and thresholds are for 0 K, with the same unscaled zero-point energies. Vertical ones have none. An affinity is positive where the anion lies below the neutral.", "neutrals_whose_search_was_refined_in_PBE0-D3(BJ)_in_dft": ["CrO2(NMe2)2", "CrO2(NMe2)", "NMe2"]}, "checks_against_measurements": ["On 24 measured vertical ionisation energies of transition metals' compounds (d⁰ and d¹⁰ halides and oxides, metallocenes and two carbonyls), ωB97M-V is off by a mean of 0.22 eV (2.3%), which passes the limit of 5% that was set beforehand, as do its trends. It had no case like this one, so this counts as unchecked.", "On 23 measured adiabatic ionisation energies of transition metals' compounds (small oxides, carbonyls, Cp compounds and three monofluorides), ωB97M-V is off by a mean of 0.22 eV (2.9%), which passes the limit of 5% that was set beforehand, as do its trends. It had no case like this one, so this counts as unchecked.", "On 36 measured adiabatic electron affinities of transition metals' compounds (mostly oxides and carbonyls, with only two halides), ωB97M-V is off by a mean of 0.20 eV (9.8%), which passes the limit of 12% that was set beforehand, as do its trends. It had no case like this one, so this counts as unchecked.", "On 14 measured vertical detachment energies (two thirds of them of metal halides' closed-shell anions), ωB97M-V is off by a mean of 0.13 eV (2.7%), but that is too few to judge. It gave no value for 1 more. Its mean signed error is -2.0%, and its largest is 0.22 eV. Its differences between related molecules are 17% off, and 5 of the 5 that are clearly not zero have the right sign. The other methods' mean errors are PBE0-D3(BJ) 11.1% on 14, r²SCAN-D4 15.0% on 14, B2GP-PLYP-D3(BJ) 5.4% on 14, CCSD(T) 1.2% on 14.", "On 16 measured thresholds of dissociative ionisation (of halomethanes, three hydrides and three carbonyls), ωB97M-V is off by a mean of 0.25 eV (2.1%), which passes the limit of 3% that was set beforehand, as do its trends. It had no case like this one, so this counts as unchecked.", "Vertical affinities and the other thresholds have no check of their own."], "check_of_the_search": "120 of these molecules, of up to 25 atoms, were drawn at random and calculated again from other starts, with twice the search. Of 63 main-group ones, 59 kept their ionisation energies and adiabatic affinity within 0.05 eV (about 0.5% of an ionisation energy), and in 1 a value changed by over 0.2 eV or only one search found the ion. Of 57 with a transition metal, 54 kept their ionisation energies and adiabatic affinity within 0.05 eV (about 0.5% of an ionisation energy), and in none a value changed by over 0.2 eV or only one search found the ion.", "check_in_a_second_code": "Psi4 1.11 repeated ωB97M-V's single points for 56 small molecules drawn at random, from its own first guess and with no search for the electronic state. Of 99 adiabatic ionisation energies and affinities, 88 agree within 0.02 eV (about 0.2% of an ionisation energy, or 1% of an affinity), and 9 differ by over 0.1 eV. In 8 of those Psi4's total energies are the higher, as they would be if it stopped in a higher state. The median difference is 0.3 meV. ", "doubts": ["Some of these results are doubtful; see the notes after them."], "ionisation": {"vertical_ionisation_energy": {"eV": {"ωB97M-V": 7.85, "PBE0-D3(BJ)": 7.74, "r²SCAN-D4": 7.7, "B2GP-PLYP-D3(BJ)": 10.46}, "agreement": "They agree on its sign, and span 2.76 eV (35% of ωB97M-V's).", "of_which_eV": {"spin–orbit": 0.0}}, "adiabatic_ionisation_energy": {"eV": {"ωB97M-V": 7.48, "PBE0-D3(BJ)": 7.41, "r²SCAN-D4": 7.39, "B2GP-PLYP-D3(BJ)": 9.77}, "agreement": "They agree on its sign, and span 2.38 eV (32% of ωB97M-V's).", "of_which_eV": {"zero-point": -0.06, "spin–orbit": 0.0}}, "the_ion's_relaxation_from_the_neutral's_structure_in_ωB97M-V_eV": -0.31, "the_orbital_that_is_emptied_in_ωB97M-V": {"percent_on": {"N 2p": 72, "H 1s": 16, "O 2p": 7}, "rms_radius_Å": 2.1, "without_that_electron_it_is_a": "doublet"}}, "attachment": {"vertical_electron_affinity": {"eV": {"ωB97M-V": 1.35, "PBE0-D3(BJ)": 1.08, "r²SCAN-D4": 0.61, "B2GP-PLYP-D3(BJ)": -0.38}, "agreement": "They disagree on its sign, and span 1.73 eV (128% of ωB97M-V's).", "of_which_eV": {"spin–orbit": 0.01}}, "adiabatic_electron_affinity": {"eV": {"ωB97M-V": 2.25, "PBE0-D3(BJ)": 1.99, "r²SCAN-D4": 1.59, "B2GP-PLYP-D3(BJ)": 0.64}, "agreement": "They agree on its sign, and span 1.61 eV (72% of ωB97M-V's).", "of_which_eV": {"zero-point": 0.09, "spin–orbit": 0.0}}, "anion's_vertical_detachment_energy": {"eV": {"ωB97M-V": 2.89, "PBE0-D3(BJ)": 2.61, "r²SCAN-D4": 2.04, "B2GP-PLYP-D3(BJ)": 0.86}, "agreement": "They agree on its sign, and span 2.03 eV (70% of ωB97M-V's).", "of_which_eV": {"spin–orbit": 0.0}}, "the_ion's_relaxation_from_the_neutral's_structure_in_ωB97M-V_eV": -0.81, "the_extra_electron's_orbital_in_the_relaxed_anion_in_ωB97M-V": {"percent_on": {"Cr 3d": 57, "O 2p": 17, "N 2p": 16, "beyond the free atoms' filled and partly filled shells": 4}, "rms_radius_Å": 1.5, "without_that_electron_it_is_a": "singlet"}}, "breaking": {"a_threshold_is": "The least energy that an electron has to bring, for two parts at rest in their lowest forms. An ion can appear later than that, since no barrier or rate of breaking is calculated, and attachment happens only at the molecule's resonances, which aren't calculated either. A negative threshold means that the step gives out energy. To break a bond into neutrals or an ion pair, an electron usually has to excite the molecule first, which can take several eV more than the energy given. Only the breaks that are listed were calculated, and another, such as one within a ligand or the loss of H2 or HX, may need less.", "breaks": [{"parts": [{"species": "CrO(NMe2)2", "name": "bis(dimethylamido)oxochromium", "spins": {"CrO(NMe2)2": "triplet", "CrO(NMe2)2⁺": "doublet", "CrO(NMe2)2⁻": "quartet"}, "in_ωB97M-V_eV": {"adiabatic ionisation energy": 7.08, "adiabatic electron affinity": 1.42}}, {"species": "O", "name": "oxygen atom", "spins": {"O": "triplet", "O⁺": "quartet", "O⁻": "doublet"}, "in_ωB97M-V_eV": {"adiabatic ionisation energy": 13.79, "adiabatic electron affinity": 1.47}}], "thresholds": [{"bond dissociation energy at 0 K": "CrO2(NMe2)2 → CrO(NMe2)2 + O", "eV": {"ωB97M-V": 4.55, "PBE0-D3(BJ)": 4.69, "r²SCAN-D4": 5.73, "B2GP-PLYP-D3(BJ)": 6.77}, "agreement": "They agree on its sign, and span 2.22 eV (49% of ωB97M-V's).", "of_which_eV": {"zero-point": -0.14, "spin–orbit": 0.0}}, {"dissociative ionisation": "e⁻ + CrO2(NMe2)2 → CrO(NMe2)2⁺ + O + 2 e⁻", "eV": {"ωB97M-V": 11.63, "PBE0-D3(BJ)": 11.6, "r²SCAN-D4": 12.26, "B2GP-PLYP-D3(BJ)": 14.42}, "agreement": "They agree on its sign, and span 2.82 eV (24% of ωB97M-V's).", "of_which_eV": {"zero-point": -0.13, "spin–orbit": 0.0}, "dissociation_energy_of_CrO2(NMe2)2⁺_into_these_in_ωB97M-V_eV": 4.16}, {"dissociative ionisation": "e⁻ + CrO2(NMe2)2 → CrO(NMe2)2 + O⁺ + 2 e⁻", "eV": {"ωB97M-V": 18.34, "PBE0-D3(BJ)": 18.52, "r²SCAN-D4": 19.42, "B2GP-PLYP-D3(BJ)": 20.42}, "agreement": "They agree on its sign, and span 2.08 eV (11% of ωB97M-V's).", "of_which_eV": {"zero-point": -0.14, "spin–orbit": 0.0}, "dissociation_energy_of_CrO2(NMe2)2⁺_into_these_in_ωB97M-V_eV": 10.86}, {"dissociative attachment": "e⁻ + CrO2(NMe2)2 → CrO(NMe2)2⁻ + O", "eV": {"ωB97M-V": 3.13, "PBE0-D3(BJ)": 3.41, "r²SCAN-D4": 4.75, "B2GP-PLYP-D3(BJ)": 5.84}, "agreement": "They agree on its sign, and span 2.71 eV (87% of ωB97M-V's).", "of_which_eV": {"zero-point": -0.25, "spin–orbit": 0.0}, "dissociation_energy_of_CrO2(NMe2)2⁻_into_these_in_ωB97M-V_eV": 5.38}, {"dissociative attachment": "e⁻ + CrO2(NMe2)2 → CrO(NMe2)2 + O⁻", "eV": {"ωB97M-V": 3.08, "PBE0-D3(BJ)": 3.32, "r²SCAN-D4": 4.24, "B2GP-PLYP-D3(BJ)": 5.4}, "agreement": "They agree on its sign, and span 2.32 eV (75% of ωB97M-V's).", "of_which_eV": {"zero-point": -0.14, "spin–orbit": 0.0}, "dissociation_energy_of_CrO2(NMe2)2⁻_into_these_in_ωB97M-V_eV": 5.33}, {"ion pair": "e⁻ + CrO2(NMe2)2 → CrO(NMe2)2⁺ + O⁻ + e⁻", "eV": {"ωB97M-V": 10.16, "PBE0-D3(BJ)": 10.23, "r²SCAN-D4": 10.77, "B2GP-PLYP-D3(BJ)": 13.04}, "agreement": "They agree on its sign, and span 2.88 eV (28% of ωB97M-V's).", "of_which_eV": {"zero-point": -0.13, "spin–orbit": 0.0}}]}, {"parts": [{"species": "CrO2(NMe2)", "name": "(dimethylamido)dioxochromium", "spins": {"CrO2(NMe2)": "doublet", "CrO2(NMe2)⁺": "singlet", "CrO2(NMe2)⁻": "triplet"}, "in_ωB97M-V_eV": {"adiabatic ionisation energy": 8.83, "adiabatic electron affinity": 2.17}}, {"species": "NMe2", "name": "dimethylaminyl radical", "spins": {"NMe2": "doublet", "NMe2⁺": "singlet", "NMe2⁻": "singlet"}, "in_ωB97M-V_eV": {"adiabatic ionisation energy, to NMe2⁺ (rearranged)": 5.76, "adiabatic electron affinity": 0.47}, "notes": ["NMe2⁺ has 1 stretched or broken C–H bond (1.97 Å) and 1 new N–H contact at a bonding distance (1.02 Å).", "In the search's def2-SVP, the lowest form with the neutral's bonds is a triplet 3.2 eV higher, which may not be a minimum."]}], "thresholds": [{"bond dissociation energy at 0 K": "CrO2(NMe2)2 → CrO2(NMe2) + NMe2", "eV": {"ωB97M-V": 2.11, "PBE0-D3(BJ)": 2.23, "r²SCAN-D4": 2.57, "B2GP-PLYP-D3(BJ)": 4.42}, "agreement": "They agree on its sign, and span 2.31 eV (109% of ωB97M-V's).", "of_which_eV": {"zero-point": -0.15, "spin–orbit": 0.0}}, {"dissociative ionisation": "e⁻ + CrO2(NMe2)2 → CrO2(NMe2)⁺ + NMe2 + 2 e⁻", "eV": {"ωB97M-V": 10.94, "PBE0-D3(BJ)": 11.0, "r²SCAN-D4": 11.15, "B2GP-PLYP-D3(BJ)": 14.67}, "agreement": "They agree on its sign, and span 3.73 eV (34% of ωB97M-V's).", "of_which_eV": {"zero-point": -0.18, "spin–orbit": 0.0}, "dissociation_energy_of_CrO2(NMe2)2⁺_into_these_in_ωB97M-V_eV": 3.46}, {"dissociative ionisation": "e⁻ + CrO2(NMe2)2 → CrO2(NMe2) + NMe2⁺ (rearranged) + 2 e⁻", "eV": {"ωB97M-V": 7.87, "PBE0-D3(BJ)": 8.12, "r²SCAN-D4": 8.56, "B2GP-PLYP-D3(BJ)": 10.15}, "agreement": "They agree on its sign, and span 2.28 eV (29% of ωB97M-V's).", "of_which_eV": {"zero-point": 0.0, "spin–orbit": 0.0}, "dissociation_energy_of_CrO2(NMe2)2⁺_into_these_in_ωB97M-V_eV": 0.39}, {"dissociative attachment": "e⁻ + CrO2(NMe2)2 → CrO2(NMe2)⁻ + NMe2", "eV": {"ωB97M-V": -0.06, "PBE0-D3(BJ)": 0.22, "r²SCAN-D4": 0.96, "B2GP-PLYP-D3(BJ)": 2.2}, "agreement": "They disagree on its sign, and span 2.26 eV (3767% of ωB97M-V's).", "of_which_eV": {"zero-point": -0.24, "spin–orbit": 0.0}, "dissociation_energy_of_CrO2(NMe2)2⁻_into_these_in_ωB97M-V_eV": 2.19}, {"dissociative attachment": "e⁻ + CrO2(NMe2)2 → CrO2(NMe2) + NMe2⁻", "eV": {"ωB97M-V": 1.64, "PBE0-D3(BJ)": 1.83, "r²SCAN-D4": 2.16, "B2GP-PLYP-D3(BJ)": 3.95}, "agreement": "They agree on its sign, and span 2.31 eV (141% of ωB97M-V's).", "of_which_eV": {"zero-point": -0.22, "spin–orbit": 0.0}, "dissociation_energy_of_CrO2(NMe2)2⁻_into_these_in_ωB97M-V_eV": 3.89}, {"ion pair": "e⁻ + CrO2(NMe2)2 → CrO2(NMe2)⁻ + NMe2⁺ (rearranged) + e⁻", "eV": {"ωB97M-V": 5.7, "PBE0-D3(BJ)": 6.11, "r²SCAN-D4": 6.96, "B2GP-PLYP-D3(BJ)": 7.93}, "agreement": "They agree on its sign, and span 2.23 eV (39% of ωB97M-V's).", "of_which_eV": {"zero-point": -0.09, "spin–orbit": 0.0}}]}], "notes": ["In ωB97M-V the lowest dissociative ionisation here is e⁻ + CrO2(NMe2)2 → CrO2(NMe2) + NMe2⁺ (rearranged) + 2 e⁻, at 7.87 eV. It's the lowest in the other methods too.", "Of the thresholds given, the lowest whose ion keeps its own bonds is e⁻ + CrO2(NMe2)2 → CrO2(NMe2)⁺ + NMe2 + 2 e⁻, at 10.94 eV.", "In ωB97M-V the lowest dissociative attachment here is e⁻ + CrO2(NMe2)2 → CrO2(NMe2)⁻ + NMe2, at -0.06 eV. It's the lowest in the other methods too."]}, "structures": [{"species": "CrO2(NMe2)2", "spin": "singlet", "in_ωB97X-D3(BJ)": {"parts": [{"part": "Cr", "count": 1, "Hirshfeld_charge_e": 0.71}, {"part": "O", "count": 2, "distances_Å": {"Cr–O": 1.556}, "Hirshfeld_charge_e": -0.33}, {"part": "NMe2", "count": 2, "distances_Å": {"Cr–N": 1.794}, "Hirshfeld_charge_e": -0.02}], "angles_degrees": {"N–Cr–N": [109], "N–Cr–O": [108], "O–Cr–O": [117]}, "zero_point_energy_eV": 4.701, "atoms_Å": "Cr 0.000 0.000 0.000; O -0.513 1.184 -0.870; O -0.416 -0.007 1.499; C 2.514 0.438 -1.251; N 1.793 0.017 -0.067; C 2.607 -0.649 0.931; H 2.886 -0.430 -1.827; H 3.386 1.054 -0.966; H 1.862 1.036 -1.902; H 2.021 -0.829 1.842; H 3.478 -0.020 1.191; H 2.988 -1.619 0.559; C -0.759 -1.667 -2.173; N -0.604 -1.519 -0.739; C -0.676 -2.761 0.006; H -1.687 -2.222 -2.400; H 0.087 -2.227 -2.615; H -0.814 -0.681 -2.654; H -0.673 -2.558 1.085; H -1.605 -3.302 -0.248; H 0.178 -3.424 -0.231"}}, {"species": "CrO2(NMe2)2⁺", "spin": "doublet", "⟨S²⟩_in_ωB97M-V": 1.12, "starts_relaxed": {"by the learned potential": 28, "by DFT": 2}, "in_ωB97X-D3(BJ)": {"parts": [{"part": "Cr", "count": 1, "Hirshfeld_charge_e": 0.74, "Hirshfeld_spin": -0.6}, {"part": "O", "count": 2, "distances_Å": {"Cr–O": 1.546}, "Hirshfeld_charge_e": -0.28, "Hirshfeld_spin": 0.04}, {"part": "NMe2", "count": 2, "distances_Å": {"Cr–N": 1.872}, "Hirshfeld_charge_e": 0.41, "Hirshfeld_spin": 0.76}], "angles_degrees": {"N–Cr–N": [103], "N–Cr–O": [109], "O–Cr–O": [118]}, "zero_point_energy_eV": 4.639, "atoms_Å": "Cr 0.000 0.000 0.000; O -0.497 1.169 -0.881; O -0.418 -0.001 1.488; C 2.599 0.486 -1.221; N 1.867 -0.086 -0.108; C 2.682 -0.578 0.987; H 3.316 -0.259 -1.608; H 3.179 1.354 -0.859; H 1.918 0.809 -2.016; H 2.058 -1.006 1.779; H 3.273 0.260 1.396; H 3.389 -1.333 0.604; C -0.848 -1.723 -2.194; N -0.528 -1.618 -0.783; C -0.802 -2.804 0.007; H -1.923 -1.948 -2.301; H -0.283 -2.562 -2.633; H -0.615 -0.790 -2.720; H -0.488 -2.664 1.048; H -1.887 -3.006 -0.024; H -0.284 -3.669 -0.439"}}, {"species": "CrO2(NMe2)2⁻", "spin": "doublet", "⟨S²⟩_in_ωB97M-V": 0.76, "starts_relaxed": {"by the learned potential": 28, "by DFT": 2}, "in_ωB97X-D3(BJ)": {"parts": [{"part": "Cr", "count": 1, "Hirshfeld_charge_e": 0.62, "Hirshfeld_spin": 0.93}, {"part": "O", "count": 2, "distances_Å": {"Cr–O": 1.595}, "Hirshfeld_charge_e": -0.47, "Hirshfeld_spin": -0.01}, {"part": "NMe2", "count": 2, "distances_Å": {"Cr–N": 1.892}, "Hirshfeld_charge_e": -0.34, "Hirshfeld_spin": 0.05}], "angles_degrees": {"N–Cr–N": [99], "N–Cr–O": [109, 110], "O–Cr–O": [119]}, "zero_point_energy_eV": 4.616, "atoms_Å": "Cr 0.000 0.000 0.000; O -0.021 1.456 -0.650; O -0.922 -0.308 1.265; C 2.720 -0.432 -0.685; N 1.782 -0.482 0.412; C 2.331 0.096 1.616; H 3.648 -0.996 -0.444; H 3.024 0.609 -0.944; H 2.266 -0.875 -1.584; H 1.604 0.014 2.439; H 2.595 1.173 1.503; H 3.261 -0.433 1.924; C -1.534 -1.077 -2.131; N -0.333 -1.277 -1.354; C -0.152 -2.661 -0.987; H -2.462 -1.360 -1.581; H -1.513 -1.686 -3.062; H -1.625 -0.018 -2.418; H 0.769 -2.773 -0.395; H -0.994 -3.058 -0.373; H -0.071 -3.307 -1.890"}}], "notes_on_the_results": {"doubts": ["ωB97M-V lies 0.41 eV outside the other functionals' range for e⁻ + CrO2(NMe2)2 → CrO2(NMe2)⁻ + NMe2⁺ (rearranged) + e⁻, so the main value is unsure. In smaller compounds of transition metals where it did so, CCSD(T) usually lay towards the others.", "The double hybrid lies 3.52 eV outside the other functionals' range for e⁻ + CrO2(NMe2)2 → CrO2(NMe2)⁺ + NMe2 + 2 e⁻ (and over 0.6 eV for the adiabatic electron affinity, the vertical electron affinity, the anion's vertical detachment energy, the adiabatic ionisation energy, the vertical ionisation energy and 11 more thresholds). Either side may be wrong, as where one determinant describes a species badly.", "In ωB97M-V, CrO2(NMe2)2⁺ is a mixture of spins (⟨S²⟩ is 1.12, against 0.75 for a pure doublet), and no energy is corrected for that.", "In the reference determinant of B2GP-PLYP-D3(BJ), CrO(NMe2)2 is a mixture of spins (⟨S²⟩ is 2.20, against 2.00 for a pure triplet), which makes B2GP-PLYP-D3(BJ) less sure.", "In ωB97M-V, CrO(NMe2)2⁺ is a mixture of spins (⟨S²⟩ is 1.16, against 0.75 for a pure doublet), and no energy is corrected for that.", "In the reference determinant of B2GP-PLYP-D3(BJ), CrO2(NMe2) is a mixture of spins (⟨S²⟩ is 1.53, against 0.75 for a pure doublet), which makes B2GP-PLYP-D3(BJ) less sure.", "In ωB97M-V, CrO2(NMe2)⁺ is a mixture of spins (⟨S²⟩ is 0.72, against 0.00 for a pure singlet), and no energy is corrected for that.", "In ωB97M-V, CrO2(NMe2)2⁺ at the neutral's structure is a mixture of spins (⟨S²⟩ is 1.01, against 0.75 for a pure doublet), and no energy is corrected for that."]}, "run_times": ["ωB97X-D3(BJ) relaxations of a neutral species, with its vibrations, and its single points in four functionals and with spin–orbit coupling, and its ions at that structure, its Hartree–Fock orbitals and its dipole in small fields, in PySCF, 3 runs (12 to 21 atoms): 1,160 to 4,396 s each on 8 vCPUs (AMD EPYC, Intel Xeon).", "search over the ions' shapes, conformers and spins, with the learned potential OrbMol-v2, 4 runs (9 to 21 atoms): 59 to 164 s each on 4 vCPUs (AMD EPYC).", "ωB97X-D3(BJ) relaxations of a cation, with its vibrations, and its single points in four functionals and with spin–orbit coupling, in PySCF, 3 runs (12 to 21 atoms): 1,110 to 3,421 s each on 8 vCPUs (AMD EPYC, Intel Xeon).", "ωB97X-D3(BJ) relaxations of an anion, with its vibrations, and its single points in four functionals and with spin–orbit coupling, in PySCF, 3 runs (12 to 21 atoms): 1,901 to 3,149 s each on 8 vCPUs (AMD EPYC, Intel Xeon).", "search over shapes, conformers and spins, with the learned potential OrbMol-v2 (20 atoms): 118 s on 4 vCPUs (AMD EPYC).", "ωB97X-D3(BJ) relaxations of a neutral species, with its vibrations, and its single points in four functionals and with spin–orbit coupling, and its ions at that structure, its Hartree–Fock orbitals and its dipole in small fields, in PySCF, 2 runs (1 to 9 atoms): 36 to 333 s each on 4 vCPUs (AMD EPYC).", "ωB97X-D3(BJ) relaxations of a cation, with its vibrations, and its single points in four functionals and with spin–orbit coupling, in PySCF, 2 runs (1 to 9 atoms): 7 to 185 s each on 4 vCPUs (AMD EPYC, Intel Xeon).", "ωB97X-D3(BJ) relaxations of an anion, with its vibrations, and its single points in four functionals and with spin–orbit coupling, in PySCF, 2 runs (1 to 9 atoms): 10 to 236 s each on 4 vCPUs (AMD EPYC)."]}